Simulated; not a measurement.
{"formula": "Ba5Ga4Se10", "space_group": "Fmm2", "property": "infrared spectrum", "method": {"name": "r²SCAN+rVV10, from the harmonic vibrations at Γ and the Born charges, with the response to a field in r²SCAN", "program": "dft", "known_error": "In our tests of r²SCAN on 200 measured infrared and Raman lines of 41 crystals, half of the frequencies were within 1.6% and nine in ten within 7%, soft ones worst, but no intensity was compared with a measurement."}, "notes": ["By symmetry, the optical modes are 10A2, seen in Raman spectra alone; and 16A1 + 14B1 + 14B2, seen in both Raman and infrared spectra.", "Only a few kinds of bond are examined in naming a mode's motion, so it may also stretch others.", "The lines are at their harmonic, transverse frequencies. Stability away from Γ wasn't calculated. Intensities are areas, averaged over directions and for a mole of the formula as it's written. A relative one has the largest as 100, and is null where symmetry forbids the line. Brackets give the direction of the field that is absorbed. Only the main shares of the kinetic energy are given.", "The remaining notes are on the crystal's structure and ground state.", "The gap in r²SCAN+rVV10 is typically 20 to 30% too narrow, by our tests."], "caution": "Some of these results are doubtful; see the notes after them.", "values": {"infrared_active_lines": 44, "strongest_line_cm-1": 233, "its_intensity_km_per_mol": 460, "total_intensity_km_per_mol": 3919, "highest_polar_longitudinal_frequency_cm-1": 317, "lines": [{"frequency_cm-1": 42, "symmetry": "A2", "relative_intensity": null, "raman_active": true, "kinetic_energy": "Ba 54%, Se 36%"}, {"frequency_cm-1": 47, "symmetry": "B1 (∥ a)", "relative_intensity": 27, "raman_active": true, "kinetic_energy": "Ba 72%, Se 25%"}, {"frequency_cm-1": 48, "symmetry": "B2 (∥ b)", "relative_intensity": 7, "raman_active": true, "kinetic_energy": "Ba 54%, Se 35%"}, {"frequency_cm-1": 50, "symmetry": "B2 (∥ b)", "relative_intensity": 1, "raman_active": true, "kinetic_energy": "Ba 76%"}, {"frequency_cm-1": 55, "symmetry": "A2", "relative_intensity": null, "raman_active": true, "kinetic_energy": "Ba 62%, Se 29%"}, {"frequency_cm-1": 56, "symmetry": "A1 (∥ c)", "relative_intensity": 2, "raman_active": true, "kinetic_energy": "Se 55%, Ba 31%", "motion": "bends Ga₄Se₁₀ groups"}, {"frequency_cm-1": 57, "symmetry": "B1 (∥ a)", "relative_intensity": 4, "raman_active": true, "kinetic_energy": "Ba 73%, Se 25%"}, {"frequency_cm-1": 61, "symmetry": "B1 (∥ a)", "relative_intensity": 0, "raman_active": true, "kinetic_energy": "Ba 68%, Se 26%"}, {"frequency_cm-1": 63, "symmetry": "A1 (∥ c)", "relative_intensity": 15, "raman_active": true, "kinetic_energy": "Ba 83%, Se 16%"}, {"frequency_cm-1": 68, "symmetry": "B2 (∥ b)", "relative_intensity": 20, "raman_active": true, "kinetic_energy": "Ba 82%"}, {"frequency_cm-1": 69, "symmetry": "B2 (∥ b)", "relative_intensity": 2, "raman_active": true, "kinetic_energy": "Se 40%, Ba 36%, Ga 24%"}, {"frequency_cm-1": 70, "symmetry": "A2", "relative_intensity": null, "raman_active": true, "kinetic_energy": "Se 93%", "motion": "bends Ga₄Se₁₀ groups"}, {"frequency_cm-1": 70, "symmetry": "B1 (∥ a)", "relative_intensity": 0, "raman_active": true, "kinetic_energy": "Ba 55%, Se 41%"}, {"frequency_cm-1": 78, "symmetry": "A2", "relative_intensity": null, "raman_active": true, "kinetic_energy": "Se 82%", "motion": "bends Ga₄Se₁₀ groups"}, {"frequency_cm-1": 80, "symmetry": "B1 (∥ a)", "relative_intensity": 2, "raman_active": true, "kinetic_energy": "Se 55%, Ga 36%", "motion": "bends Ga₄Se₁₀ groups"}, {"frequency_cm-1": 82, "symmetry": "A1 (∥ c)", "relative_intensity": 7, "raman_active": true, "kinetic_energy": "Ba 41%, Se 38%, Ga 20%", "motion": "bends Ga₄Se₁₀ groups"}, {"frequency_cm-1": 87, "symmetry": "B2 (∥ b)", "relative_intensity": 6, "raman_active": true, "kinetic_energy": "Se 85%", "motion": "bends Ga₄Se₁₀ groups"}, {"frequency_cm-1": 88, "symmetry": "A1 (∥ c)", "relative_intensity": 9, "raman_active": true, "kinetic_energy": "Se 45%, Ga 31%, Ba 24%", "motion": "bends Ga₄Se₁₀ groups"}, {"frequency_cm-1": 89, "symmetry": "B1 (∥ a)", "relative_intensity": 6, "raman_active": true, "kinetic_energy": "Se 46%, Ba 42%"}, {"frequency_cm-1": 89, "symmetry": "A2", "relative_intensity": null, "raman_active": true, "kinetic_energy": "Se 51%, Ba 30%, Ga 19%"}, {"frequency_cm-1": 93, "symmetry": "A2", "relative_intensity": null, "raman_active": true, "kinetic_energy": "Se 54%, Ga 44%", "motion": "bends Ga₄Se₁₀ groups"}, {"frequency_cm-1": 95, "symmetry": "A1 (∥ c)", "relative_intensity": 10, "raman_active": true, "kinetic_energy": "Se 61%, Ba 33%", "motion": "bends Ga₄Se₁₀ groups"}, {"frequency_cm-1": 98, "symmetry": "B2 (∥ b)", "relative_intensity": 9, "raman_active": true, "kinetic_energy": "Se 51%, Ba 27%, Ga 22%"}, {"frequency_cm-1": 98, "symmetry": "B1 (∥ a)", "relative_intensity": 3, "raman_active": true, "kinetic_energy": "Se 49%, Ba 44%"}, {"frequency_cm-1": 103, "symmetry": "B2 (∥ b)", "relative_intensity": 27, "raman_active": true, "kinetic_energy": "Se 69%, Ba 28%", "motion": "bends Ga₄Se₁₀ groups"}, {"frequency_cm-1": 105, "symmetry": "B1 (∥ a)", "relative_intensity": 42, "raman_active": true, "kinetic_energy": "Se 57%, Ga 24%, Ba 19%", "motion": "bends Ga₄Se₁₀ groups"}, {"frequency_cm-1": 105, "symmetry": "A2", "relative_intensity": null, "raman_active": true, "kinetic_energy": "Se 62%, Ba 27%", "motion": "bends Ga₄Se₁₀ groups"}, {"frequency_cm-1": 107, "symmetry": "A1 (∥ c)", "relative_intensity": 37, "raman_active": true, "kinetic_energy": "Se 48%, Ba 37%"}, {"frequency_cm-1": 108, "symmetry": "B1 (∥ a)", "relative_intensity": 39, "raman_active": true, "kinetic_energy": "Ba 51%, Se 35%"}, {"frequency_cm-1": 115, "symmetry": "B2 (∥ b)", "relative_intensity": 50, "raman_active": true, "kinetic_energy": "Se 69%, Ba 28%", "motion": "bends Ga₄Se₁₀ groups"}, {"frequency_cm-1": 116, "symmetry": "A1 (∥ c)", "relative_intensity": 34, "raman_active": true, "kinetic_energy": "Se 74%, Ba 17%", "motion": "bends Ga₄Se₁₀ groups"}, {"frequency_cm-1": 117, "symmetry": "B1 (∥ a)", "relative_intensity": 0, "raman_active": true, "kinetic_energy": "Se 64%, Ga 24%", "motion": "bends Ga₄Se₁₀ groups"}, {"frequency_cm-1": 118, "symmetry": "A2", "relative_intensity": null, "raman_active": true, "kinetic_energy": "Se 88%", "motion": "bends Ga₄Se₁₀ groups"}, {"frequency_cm-1": 125, "symmetry": "B2 (∥ b)", "relative_intensity": 7, "raman_active": true, "kinetic_energy": "Se 85%", "motion": "bends Ga₄Se₁₀ groups"}, {"frequency_cm-1": 127, "symmetry": "B1 (∥ a)", "relative_intensity": 1, "raman_active": true, "kinetic_energy": "Se 79%", "motion": "bends Ga₄Se₁₀ groups"}, {"frequency_cm-1": 132, "symmetry": "A1 (∥ c)", "relative_intensity": 16, "raman_active": true, "kinetic_energy": "Se 64%, Ba 30%", "motion": "bends Ga₄Se₁₀ groups"}, {"frequency_cm-1": 136, "symmetry": "B2 (∥ b)", "relative_intensity": 12, "raman_active": true, "kinetic_energy": "Se 64%, Ga 24%", "motion": "bends Ga₄Se₁₀ groups"}, {"frequency_cm-1": 142, "symmetry": "A1 (∥ c)", "relative_intensity": 0, "raman_active": true, "kinetic_energy": "Ba 53%, Se 34%"}, {"frequency_cm-1": 144, "symmetry": "A1 (∥ c)", "relative_intensity": 0, "raman_active": true, "kinetic_energy": "Se 85%", "motion": "bends Ga₄Se₁₀ groups"}, {"frequency_cm-1": 154, "symmetry": "A1 (∥ c)", "relative_intensity": 0, "raman_active": true, "kinetic_energy": "Se 80%, Ga 16%", "motion": "bends Ga₄Se₁₀ groups"}, {"frequency_cm-1": 158, "symmetry": "B2 (∥ b)", "relative_intensity": 76, "raman_active": true, "kinetic_energy": "Se 51%, Ga 44%", "motion": "stretches Ga–Se"}, {"frequency_cm-1": 158, "symmetry": "B1 (∥ a)", "relative_intensity": 6, "raman_active": true, "kinetic_energy": "Se 53%, Ga 40%", "motion": "stretches Ga–Se"}, {"frequency_cm-1": 168, "symmetry": "A2", "relative_intensity": null, "raman_active": true, "kinetic_energy": "Se 62%, Ga 35%", "motion": "stretches Ga–Se antisymmetrically"}, {"frequency_cm-1": 193, "symmetry": "A1 (∥ c)", "relative_intensity": 46, "raman_active": true, "kinetic_energy": "Ga 52%, Se 47%", "motion": "stretches Ga–Se"}, {"frequency_cm-1": 209, "symmetry": "B2 (∥ b)", "relative_intensity": 20, "raman_active": true, "kinetic_energy": "Se 95%", "motion": "stretches Ga–Se"}, {"frequency_cm-1": 213, "symmetry": "A1 (∥ c)", "relative_intensity": 0, "raman_active": true, "kinetic_energy": "Se 96%", "motion": "stretches Ga–Se"}, {"frequency_cm-1": 226, "symmetry": "A2", "relative_intensity": null, "raman_active": true, "kinetic_energy": "Ga 56%, Se 44%", "motion": "stretches Ga–Se"}, {"frequency_cm-1": 233, "symmetry": "B1 (∥ a)", "relative_intensity": 100, "raman_active": true, "kinetic_energy": "Ga 51%, Se 49%", "motion": "stretches Ga–Se"}, {"frequency_cm-1": 255, "symmetry": "B1 (∥ a)", "relative_intensity": 16, "raman_active": true, "kinetic_energy": "Se 50%, Ga 49%", "motion": "stretches Ga–Se"}, {"frequency_cm-1": 258, "symmetry": "B2 (∥ b)", "relative_intensity": 100, "raman_active": true, "kinetic_energy": "Ga 54%, Se 46%", "motion": "stretches Ga–Se"}, {"frequency_cm-1": 261, "symmetry": "A1 (∥ c)", "relative_intensity": 4, "raman_active": true, "kinetic_energy": "Ga 52%, Se 48%", "motion": "stretches Ga–Se symmetrically"}, {"frequency_cm-1": 267, "symmetry": "B2 (∥ b)", "relative_intensity": 6, "raman_active": true, "kinetic_energy": "Ga 59%, Se 41%", "motion": "stretches Ga–Se antisymmetrically"}, {"frequency_cm-1": 267, "symmetry": "A1 (∥ c)", "relative_intensity": 72, "raman_active": true, "kinetic_energy": "Ga 56%, Se 44%", "motion": "stretches Ga–Se antisymmetrically"}, {"frequency_cm-1": 315, "symmetry": "A1 (∥ c)", "relative_intensity": 9, "raman_active": true, "kinetic_energy": "Ga 81%, Se 19%", "motion": "stretches Ga–Se"}]}, "structure": {"cell": {"a": 12.485, "b": 14.039, "c": 12.271}, "sites": [["Ba", "4a", 0, 0, 0], ["Ba", "8b", 0.25, 0.25, 0.099], ["Ba", "8d", 0.1443, 0, 0.3519], ["Ga", "8c", 0, 0.2509, 0.3438], ["Ga", "8d", 0.098, 0, 0.716], ["Se", "8c", 0, 0.1472, 0.1922], ["Se", "8c", 0, 0.1534, 0.4996], ["Se", "8d", 0.2465, 0, 0.5972], ["Se", "16e", 0.1524, 0.1416, 0.8372]], "relaxed_in": "r²SCAN+rVV10", "starting_structure": "a calculated one from the Materials Project"}, "ground_state": {"method": "r²SCAN+rVV10", "program": "dft", "energy_above_hull_meV_per_atom": 2, "magnetic_order": "none"}, "notes_on_the_results": {"notes": ["The second strongest line, at 258 cm⁻¹, is 100% as strong as the strongest, so a small error could make them change places.", "The Born charges, as means over directions and each element's atoms, are 2.79 for Ba, 2.33 for Ga and −2.33 for Se. A line's dipole needn't follow from the mean Born charges, since their principal values run from 2.33 to 3.64 for Ba, from 1.75 to 3.48 for Ga and from −3.18 to −1.74 for Se."]}, "run_times": {"this_property": ["r²SCAN+rVV10 finite-difference Γ-point phonons with their ground state (19 atoms, 3×3×3 k-mesh): 2.4 min on 16 vCPUs (AMD EPYC).", "r²SCAN DFPT permittivity and Born charges with their ground state (19 atoms, 3×3×3 k-mesh, further k-points of its own for the field's response): 37 s on 16 vCPUs (AMD EPYC).", "Together these used 48 vCPU-minutes."]}}